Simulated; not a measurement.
{"formula": "Sr2SiO4", "space_group": "P2_1/c", "property": "thermal expansion", "method": {"name": "the quasi-harmonic approximation to first order (Grüneisen's relation), by finite displacements in r²SCAN", "program": "The DFT code for the forces and stresses, with our own scripts for the phonons and their sums", "known_error": "In our test of r²SCAN on 31 insulators without moments, mostly simple and all bonded in three dimensions, the mean coefficient near 300 K was typically 9% from the measured one, and nine in ten were within 20%, while the seven whose axes were compared, all uniaxial, were typically 1 × 10⁻⁶/K off along an axis and 4 at worst, which a crystal that expands more may exceed."}, "notes": ["The phonons are frozen waves at 2 special wavevectors, in supercells of up to 56 atoms, with the crystal pulled and pushed by up to 0.8%.", "The modes and the stiffness are kept as at 0 K, so above 300 K a real crystal's coefficient usually rises further than these do.", "The full quasi-harmonic approximation, which lets the crystal soften as it swells, tends to overshoot in insulators. Here the full approximation takes each frequency as a straight line in the strain. In our test on seven cubic crystals, a fifth to a third of its rise over the first-order value came from that simplification.", "The listed modes are at the volume of 0 K, and their Grüneisen parameters are for pressure from all sides. A single mode's is less sure than a group's, above all at a low frequency.", "Left out are defects, melting and other changes of phase, and any anharmonicity beyond the modes' shift with strain.", "A mean coefficient is over the directions, and at one temperature unless a range is named. The bulk moduli are Reuss's bound. Those at 0 and 300 K are the static lattice's at those temperatures' volumes, so they have only the softening that comes from swelling. The modes are grouped by frequency, and their Grüneisen parameters are weighted by heat capacity. Those, the thermal pressures and any compliances are at the volume of 0 K with zero-point motion, and the mean coefficient is the thermal pressure over three times the modulus there.", "Wavevectors q are in the reciprocal axes of the conventional cell.", "The remaining notes are on the crystal's structure and ground state.", "The gap in r²SCAN is typically 20 to 30% too narrow, by our tests."], "values": {"mean_linear_expansion_at_300_K_1e-6_per_K": 10.9, "expansion_by_axis_at_300_K_1e-6_per_K": {"a": 4.8, "b": 10.2, "c": 27}, "principal_expansions_at_300_K_1e-6_per_K": [-4.4, 10.2, 27], "mean_linear_expansion_by_temperature_1e-6_per_K": {"100 K": 6.8, "200 K": 9.7, "300 K": 10.9, "400 K": 11.5, "500 K": 11.9, "700 K": 12.2, "1000 K": null, "1300 K": null}, "mean_linear_expansion_from_300_to_1000_K_1e-6_per_K": null, "fully_quasi_harmonic_expansion_at_300_K_1e-6_per_K": 11.8, "mean_gruneisen_parameter_at_300_K": 1.31, "mean_frequency_by_third_of_the_modes_cm-1": {"lowest": 124, "middle": 264, "highest": 731}, "gruneisen_parameter_by_third_of_the_modes": {"lowest": 1.7, "middle": 1.3, "highest": 0.5}, "part_of_mean_expansion_by_third_of_the_modes_1e-6_per_K": {"lowest": 6.0, "middle": 4.1, "highest": 0.7}, "thermal_pressure_at_300_K_MPa_per_K": 2.9, "zero_point_swelling_percent_of_volume": 0.72, "volume_at_300_K_Å3_per_atom": 14.17, "density_at_300_K_g_per_cm3": 4.47, "static_bulk_modulus_GPa": 91, "bulk_modulus_at_0_K_GPa": 89, "bulk_modulus_at_300_K_GPa": 86, "heat_capacity_at_constant_pressure_at_300_K_J_per_K_mol_atoms": 19.0, "specific_heat_at_300_K_J_per_g_K": 0.497, "calculated_wavevectors": [{"at": "q = (0, 1/2, 0)", "percent_of_zone": 50.0, "modes_as_cm-1_and_gruneisen_parameter": [[66, 0.8], [66, 0.8], [72, 1.6], [72, 1.6], [77, 1.2], [77, 1.2], [99, 1.8], [99, 1.8], [113, 1.8], [113, 1.8], [115, 2.3], [115, 2.3], [118, 2.2], [118, 2.2], [127, 2.0], [127, 2.0], [132, 1.7], [132, 1.7], [142, 1.6], [142, 1.6], [147, 1.6], [147, 1.6], [156, 1.9], [156, 1.9], [172, 1.4], [172, 1.4], [174, 1.01], [174, 1.01], [178, 1.99], [178, 1.99], [187, 1.87], [187, 1.87], [196, 1.46], [196, 1.46], [198, 1.71], [198, 1.71], [201, 1.78], [201, 1.78], [209, 1.83], [209, 1.83], [220, 1.37], [220, 1.37], [245, 1.23], [245, 1.23], [248, 1.05], [248, 1.05], [284, 1.32], [284, 1.32], [359, 0.66], [359, 0.66], [372, 0.51], [372, 0.51], [376, 0.48], [376, 0.48], [400, 0.61], [400, 0.61], [486, 0.31], [486, 0.31], [495, 0.3], [495, 0.3], [501, 0.27], [501, 0.27], [508, 0.27], [508, 0.27], [519, 0.46], [519, 0.46], [530, 0.49], [530, 0.49], [834, 0.64], [834, 0.64], [840, 0.62], [840, 0.62], [860, 0.68], [860, 0.68], [885, 0.66], [885, 0.66], [900, 0.77], [900, 0.77], [911, 0.72], [911, 0.72], [964, 0.56], [964, 0.56], [1001, 0.51], [1001, 0.51]]}, {"at": "q = (1/2, 1/2, 1/2)", "percent_of_zone": 50.0, "modes_as_cm-1_and_gruneisen_parameter": [[75, 1.6], [75, 1.6], [80, 1.6], [80, 1.6], [80, 1.9], [80, 1.9], [88, 1.9], [88, 1.9], [105, 0.8], [105, 0.8], [118, 1.8], [118, 1.8], [126, 1.8], [126, 1.8], [127, 2.1], [127, 2.1], [140, 1.9], [140, 1.9], [143, 1.8], [143, 1.8], [157, 1.9], [157, 1.9], [168, 1.6], [168, 1.6], [172, 1.91], [172, 1.91], [176, 1.94], [176, 1.94], [186, 1.78], [186, 1.78], [187, 1.8], [187, 1.8], [205, 1.68], [205, 1.68], [214, 1.33], [214, 1.33], [215, 1.51], [215, 1.51], [222, 1.6], [222, 1.6], [229, 1.19], [229, 1.19], [234, 1.15], [234, 1.15], [248, 1.52], [248, 1.52], [255, 1.4], [255, 1.4], [357, 0.59], [357, 0.59], [366, 0.66], [366, 0.66], [390, 0.58], [390, 0.58], [400, 0.51], [400, 0.51], [486, 0.29], [486, 0.29], [496, 0.29], [496, 0.29], [501, 0.28], [501, 0.28], [505, 0.34], [505, 0.34], [524, 0.42], [524, 0.42], [528, 0.41], [528, 0.41], [833, 0.62], [833, 0.62], [837, 0.64], [837, 0.64], [862, 0.67], [862, 0.67], [872, 0.69], [872, 0.69], [923, 0.69], [923, 0.69], [932, 0.73], [932, 0.73], [964, 0.54], [964, 0.54], [975, 0.53], [975, 0.53]]}]}, "measured": ["The measured heat capacity is 19.19 J/(K·mol of atoms), at 298 K (quoted by the CRC Handbook of Chemistry and Physics, 2000).", "Measured on Sr2SiO4 (phase not stated): density 4.5 g/cm³.", "Measured: heat capacity 134.3 J/(mol K) (298.15 K, evaluated compilation).", "Measured: heat capacity 134.3 J/(mol K), or 19.19 J/(K·mol of atoms) (298.15 K, evaluated compilation)."], "structure": {"cell": {"a": 5.672, "b": 7.089, "c": 11.007, "beta": 117.84}, "sites": [["Sr", "4e", 0.0296, 0.0004, 0.3026], ["Sr", "4e", 0.3135, 0.1579, 0.0767], ["Si", "4e", 0.3394, 0.7212, 0.0812], ["O", "4e", 0.155, 0.6773, 0.6411], ["O", "4e", 0.2428, 0.6817, 0.4291], ["O", "4e", 0.2908, 0.0042, 0.5699], ["O", "4e", 0.3459, 0.2307, 0.8222]], "relaxed_in": "r²SCAN", "starting_structure": "a calculated one from the Materials Project"}, "ground_state": {"method": "r²SCAN", "program": "dft", "energy_above_hull_meV_per_atom": 0, "magnetic_order": "none"}, "notes_on_the_results": {"notes": ["As a check, a set that samples the zone more coarsely (one special wavevector, in a supercell of 56 atoms) gives a mean coefficient of 10.9 × 10⁻⁶/K and a mean Grüneisen parameter of 1.31, both at 300 K. In one direction the two sets' coefficients differ by up to 1.5 × 10⁻⁶/K. Both sets were chosen by the learned potentials PET-OMAD and PET-MAD, which give 11.5 and 11.5 × 10⁻⁶/K for the mean coefficient at 300 K, on structures that the potentials relaxed and DFT didn't.", "By 1000 K its length in one direction has changed by over 1.7%, beyond which this first-order theory isn't trusted. At face value, and if the crystal stays solid, its mean coefficients in 10⁻⁶/K are 12.5 at 1000 K, 12.6 at 1300 K and an average of 12.0 from 300 to 1000 K, none of which is counted as a result.", "In the coarser set of wavevectors, the Grüneisen parameters of the groups of modes differ by up to 0.05, and their mean frequencies by up to 1%.", "No mode at these wavevectors has a negative Grüneisen parameter.", "In so low a symmetry the expansion's principal directions needn't be the cell's axes. That of the lowest coefficient lies at 33° to a, 90° to b and 85° to c, and that of the highest at 57° to a, 90° to b and 5° to c. At the rate that holds at 300 K, β changes by +0.97° for each 1000 K.", "In DFT the crystal has no imaginary mode at the wavevectors that were calculated for these numbers, near the volume that zero-point motion gives it. It is stable throughout the zone in the learned potentials PET-OMAD, PET-MAD and PET-OMat, on structures that the potentials relaxed and DFT didn't.", "A separate calculation of its harmonic spectrum, by frozen waves, found no imaginary mode at its own wavevectors."]}, "run_times": {"this_property": ["The learned potential PET-OMAD, relaxation, and quasi-harmonic phonons in supercells (28-atom unit cell): 3.1 min on 16 vCPUs (AMD EPYC).", "The learned potential PET-MAD, relaxation, and quasi-harmonic phonons in supercells (28-atom unit cell): 4.8 min on 16 vCPUs (AMD EPYC).", "The learned potential PET-OMat, relaxation, and quasi-harmonic phonons in supercells (28-atom unit cell): 3.4 min on 16 vCPUs (AMD EPYC).", "r²SCAN single point, 586 runs: from 7 s (28 atoms, 72 k-points) to 23 s (56 atoms, 12 k-points) on 16 vCPUs (AMD EPYC), summing to 2.4 h.", "Together these used 42 vCPU-hours."]}}